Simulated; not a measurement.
{"series": "MoCl4* + H* → MoCl3* + HCl* on Mo₃Si(110)", "what_changes": "the layer that covers the face", "about": "These values are gathered from the members' own records, and the series may have further members that aren't given here. A pair of members is compared in the methods that have both. The methods disagree on it if two put it in opposite orders, each by more than any stated margin, and it's otherwise too close to tell if one is within that margin. Signs are counted likewise. A percentage is null where the mean size is within the margin. Agreement between methods doesn't show that they're right.", "quantities": [{"quantity": "the top above the reactants, in eV", "methods_and_checks": ["Plane-wave PAW DFT. rev-vdW-DF2 made the structures and vibrations, from starts that learned potentials proposed, and r²SCAN+rVV10, optB88-vdW and RPBE are single points on those structures. optB88-vdW is close kin to rev-vdW-DF2, so their agreement shows little. RPBE has no dispersion, so it binds large fragments too weakly, to the slab and to each other. A star marks what is adsorbed. Energies are electronic, with no zero-point energy unless they say so. PET-MAD ran with D3 dispersion. A covered cell keeps its whole layer, and no barrier to getting through that is counted. Against 15 barriers of small molecules on Ru, Rh, Ir and NiAl, derived from measurements (three are those of functionals that match molecular beams, one of them RPBE), the mean absolute error was 0.41 eV (46% of the mean size) in rev-vdW-DF2, 0.50 (55%) in r²SCAN+rVV10, 0.35 (39%) in optB88-vdW and 0.16 (18%) in RPBE. On average rev-vdW-DF2 put the 7 from the gas 0.56 eV (77%) too low, the 5 splittings on the surface 0.29 eV (31%) too low and the 3 recombinations 0.28 eV (22%) too high. In rev-vdW-DF2, 29 differences between them of over 0.2 eV (0.87 on average) were 58% off, and 86% had the right sign. So rev-vdW-DF2 missed our pass mark (0.2 eV and 25%, with differences under 50% off and 85% right in sign). RPBE met it. Trends between faces are barely tested. No measured case had a halogen, a precursor or a large ligand, or was on Mo or a silicide. That check is of clean faces. Among spectators only two values were checked, water's binding among O on Ru and CO's barrier to burning among O on Rh (with 0.44 of a layer, against the measured 0.5), and the mean absolute error was 0.18 eV (20% of the mean size) in rev-vdW-DF2, 0.33 (37%) in r²SCAN+rVV10, 0.18 (21%) in optB88-vdW and 0.27 (30%) in RPBE. These are too few for a pass."], "members": [{"member": "none", "rev-vdW-DF2": 0.93, "r²SCAN+rVV10": 0.98, "optB88-vdW": 0.99, "RPBE": 0.96}, {"member": "H*, 20 in the cell, or 14.8 a nm²", "note": "On the lowest proposed path DFT couldn't converge this step's saddle, so the barrier is only an estimate, which may be too high or too low. Its own record lists doubts. ", "rev-vdW-DF2": 2.62, "r²SCAN+rVV10": 2.97, "optB88-vdW": 2.72, "RPBE": 2.38}], "agreement": {"margin": 0.05, "all methods but RPBE": {"on_each_member's_sign": {"agree": 2, "disagree": 0}, "on_each_pair's_order": {"agree": 1, "disagree": 0}}, "all methods": {"on_each_member's_sign": {"agree": 2, "disagree": 0}, "on_each_pair's_order": {"agree": 1, "disagree": 0}}, "r²SCAN+rVV10 against rev-vdW-DF2": {"on_each_member's_sign": {"agree": 2, "disagree": 0}, "on_each_pair's_order": {"agree": 1, "disagree": 0}, "mean_difference": 0.2, "mean_absolute_difference_as_percent_of_the_mean_size": 11.3, "mean_absolute_difference_in_changes_between_members_as_percent_of_their_mean_size": 17.8}, "optB88-vdW against rev-vdW-DF2": {"on_each_member's_sign": {"agree": 2, "disagree": 0}, "on_each_pair's_order": {"agree": 1, "disagree": 0}, "mean_difference": 0.08, "mean_absolute_difference_as_percent_of_the_mean_size": 4.5, "mean_absolute_difference_in_changes_between_members_as_percent_of_their_mean_size": 2.4}, "RPBE against rev-vdW-DF2": {"on_each_member's_sign": {"agree": 2, "disagree": 0}, "on_each_pair's_order": {"agree": 1, "disagree": 0}, "mean_difference": -0.105, "mean_absolute_difference_as_percent_of_the_mean_size": 7.6, "mean_absolute_difference_in_changes_between_members_as_percent_of_their_mean_size": 16.0}}}]}